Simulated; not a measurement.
{"formula": "Sr3Te2S", "space_group": "I4/mmm", "property": "point defect", "of": {"defect": "Te on S's site"}, "method": {"name": "HSE06 supercell at one k-point, with the atoms held where r²SCAN+rVV10 left them after a search in PBEsol, and corrected for its size", "program": "VASP 6.6.1, with our DFT code for the band gap and the permittivities, and pydefect 0.10.1 for the correction"}, "notes": ["Charges from +2 to −2 were calculated, in a supercell of 54 atoms whose images lie 13.7 Å apart. There, at one mean-value k-point, away from Γ, VASP relaxed 17 defect structures with PBEsol, and then, with r²SCAN+rVV10, the best at each charge that the defect held. A relaxation stops, often at its first step in the second functional, once it is predicted to gain under 4 meV more in the first or 8 meV in the second, and that gain is counted. One that runs out of steps may have up to 50 meV left. The size correction (after Kumagai and Oba) uses a static permittivity of 10.3 to 15.3 by axis.", "An electron that might trap itself beside it wasn't sought. Only the nearest neighbours are listed, so longer bonds may be left out.", "The remaining notes are on the crystal's structure and ground state.", "The gap in r²SCAN+rVV10 is typically 20 to 30% too narrow, by our tests.", "With spin–orbit coupling a gap in r²SCAN+rVV10 is usually too narrow, so it needn't be nearer the real one than the gap without."], "caution": "Some of these results are doubtful; see the notes after them.", "values": {"host_band_gap_eV": 2.5, "stable_charges": [0], "transition_levels": []}, "structure": {"cell": {"a": 4.589, "c": 19.305}, "sites": [["Sr", "2a", 0, 0, 0], ["Sr", "4e", 0, 0, 0.3433], ["Te", "4e", 0, 0, 0.168], ["S", "2b", 0, 0, 0.5]], "relaxed_in": "r²SCAN+rVV10", "starting_structure": "a calculated one from the Alexandria database"}, "ground_state": {"method": "r²SCAN+rVV10", "program": "our DFT code", "energy_above_hull_meV_per_atom": 64, "magnetic_order": "none"}, "notes_on_the_results": {"notes": ["VASP then ran HSE06 on one of the defect's structures and on the perfect cell, with the atoms held. Those are the states that were stable in r²SCAN or might become so, and the hybrid hasn't tested any other charge. The valence-band top is the perfect cell's highest level, moved by r²SCAN's step from its k-point to the true top, and the gap of 2.5 eV is HSE06's by our DFT code. These values leave out spin–orbit coupling, which narrows the ground state's gap by 0.26 eV.", "The defect is neutral at every Fermi level, with no level found in the gap. No positive state was found to be stable in the gap. No negative state was found to be stable in the gap.", "Counting from the valence-band top, the study from r²SCAN+rVV10's energies, in the same gap, has no level in the gap.", "At a charge of 0, it has 6 Sr at 3.22 to 3.38 Å, where S had 6 Sr at 3.03 to 3.24 Å.", "HSE06 often makes so wide a gap too narrow, by a few tenths of an eV or, in the widest, by over 2 eV, so levels may lie further from one edge or both than is given, and one just inside the true gap may be missed."], "on_the_method": {"known_error": "This sort of defect wasn't checked systematically, but donors' levels deeper than 0.1 eV were 0.3 eV from measured ones on average, and anion vacancies' 0.5 eV."}}, "run_times": {"this_property": ["Our DFT code, r²SCAN single point, 2 runs (6 atoms): 5 s (75 k-points) and 7 s (243 k-points) on 4 vCPUs (AMD EPYC).", "Our DFT code, r²SCAN single point with band energies, 4 runs (6 atoms): from 5 s (75 k-points, bands at 6 k-points) to 10 s (75 k-points, bands at 50 k-points) on 4 vCPUs, summing to 30 s.", "Our DFT code, HSE06 single point with band energies (6 atoms, 75 k-points, bands at 3 k-points): 66 s on 16 vCPUs (Intel Xeon).", "Our DFT code, r²SCAN DFPT Γ-point phonons, permittivity and Born charges with their ground state (6 atoms, 72 k-points, further k-points of its own for the field's response): 26 s on 16 vCPUs (Intel Xeon).", "pydefect, finite-size charge corrections, 19 runs: 2 to 3 s each on 4 vCPUs (AMD EPYC), summing to 45 s.", "Its runs, timed or not, include those on the perfect crystal, and the semilocal search for the defect's structures."]}}